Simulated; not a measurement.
{"formula": "Y4PtSe3", "space_group": "Cmmm", "property": "orbital make-up of the electronic states", "method": {"name": "r²SCAN, with Löwdin's projections of the states", "program": "our DFT code", "known_error": "In our tests on 61 crystals, our DFT code and VASP agreed within 0.05 eV on a centre and 1 point on a share nine times in ten, but another choice of orbitals often changes a share by 10 to 60% of itself, and typically moves a centre by 0.1 eV, or by 0.3 for an early metal's d and 0.7 for a metal's p."}, "notes": ["Our DFT code projects the states on free atoms' orbitals, made orthogonal by Löwdin's method, and our own script averages over energy, so counts and shares are approximate.", "A shell's centre is the mean energy of the middle 80% of its filled states, over all its element's atoms, and its marks are the means around their 10% and 90% points. Its count includes its share of the bonds, so a formally empty shell has one too.", "Energies are from the Fermi level, and states are counted down to −12 eV, or −17 for Y 4d and Se 4p. A shell may have gaps between its marks, so its centre is a mean and needn't be a level. Weight in a distant band can pull a mark far out, and the centre too.", "Densities of states are of both spins, and are converged to about 5%, except beside narrow peaks and in dips. Those at the Fermi level are averaged over about 0.1 eV, so beside a steep edge they take in its tail.", "The rest of the states lies in shells that aren't named, such as most elements' outer s, or in no orbital, as between the atoms. Most metals' empty p shells aren't projected on, so their neighbours' counts and shares take in part of that weight.", "The d shell of Y is wide enough to take in part of the neighbours' states, so its weight in the filled states and at the Fermi level can be too high.", "These states are calculated without spin–orbit coupling, which would split Pt 5d and Se 4p."], "structure": {"cell": {"a": 8.316, "b": 11.694, "c": 4.024}, "sites": [["Y", "4g", 0.2689, 0, 0], ["Y", "4j", 0, 0.2559, 0.5], ["Pt", "2c", 0.5, 0, 0.5], ["Se", "2d", 0, 0, 0.5], ["Se", "4e", 0.25, 0.25, 0]], "relaxed_in": "r²SCAN", "starting_structure": "a calculated one from the Alexandria database"}, "values": {"filled_shells": {"Y 4d": {"electrons_per_atom": 2.1, "centre_eV": -3.16, "lower_mark_eV": null, "upper_mark_eV": -0.2}, "Pt 5d": {"electrons_per_atom": 8.9, "centre_eV": -3.68, "lower_mark_eV": -4.4, "upper_mark_eV": -3.2}, "Se 4p": {"electrons_per_atom": 4.7, "centre_eV": -4.68, "lower_mark_eV": -5.8, "upper_mark_eV": -3.5}}, "states_at_the_fermi_level_per_eV_per_atom": 0.51, "mean_states_per_eV_per_atom_in_ranges_from_the_fermi_level": {"−1.5 to 0 eV": 0.33, "−0.3 to 0 eV": 0.56, "0 to 0.3 eV": 0.59, "0 to 1.5 eV": 0.47}, "shares_at_the_fermi_level_percent": {"Y 4d": 76, "Se 4p": 6, "Pt 5d": 3, "the rest": 16}, "states_at_the_fermi_level_per_eV_per_atom_of_its_element": {"Y 4d": 0.77, "Pt 5d": 0.11, "Se 4p": 0.081}}, "ground_state": {"method": "r²SCAN", "program": "our DFT code", "energy_above_hull_meV_per_atom": 29, "magnetic_order": "none"}, "notes_on_the_results": {"notes": ["Part of Y 4d lies far down, among the s bands, which pull its lower mark down to −8.6 eV, so that isn't given as a value.", "Within 1.5 eV of the Fermi level the density of states, per eV and atom and averaged over about 0.1 eV, is highest (0.76) at −0.40 eV. It stays above half of that from −0.72 to +0.38 eV. Unaveraged, it is under 0.002, as in a gap or a very light band, from about −2.87 to −1.22 eV."]}, "run_times": {"this_property": ["Our DFT code, r²SCAN single point with density of states (8 atoms, 324 k-points, 1,600-point k-mesh for the density of states): 23 s on 16 vCPUs (AMD EPYC)."]}}